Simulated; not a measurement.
{"material": "amorphous In₇₇Zn₁₃Ge₁₀ oxide", "nominal_atomic_percent": {"Ge": 4.02, "In": 30.99, "O": 59.76, "Zn": 5.23}, "how_its_cells_were_made": "The learned potential PET-MAD-S 1.6 cooled 6 melts of about 99 atoms (starting temperature 3100 to 3500 K) at 67 to 230 K/ps, with its pressure corrected to DFT's, to 45% of their starting temperature, and then to 300 K in a few ps. VASP, in r²SCAN+rVV10 without spin, then relaxed each glass's atoms and volume at 0 K. Springs kept the hot anions from pairing. So fast a quench leaves more disorder than a real glass has, and the composition may really crystallise or unmix.", "cell": "Number 5 of 6. One cell's values scatter about the glass's.", "atoms_in_the_cell": {"Ge": 4, "In": 32, "O": 61, "Zn": 5}, "structure": {"method": "A learned potential's quench, last relaxed in r²SCAN+rVV10 by our DFT code.", "cubic_cell_side_angstrom": 11.042, "positions_angstrom": {"Ge": [[2.2, 7.41, 9.68], [4.29, 3.82, 8.24], [1.48, 8.47, 3.81], [8.6, 8.07, 0.65]], "In": [[0.85, 0.71, 3.75], [5.23, 8.01, 7.91], [5.65, 2.25, 0.04], [0.64, 9.93, 0.92], [4.74, 8.67, 4.91], [10.23, 0.51, 6.86], [1.01, 3.12, 6.03], [8.56, 0.77, 1.64], [4.12, 0.77, 5.3], [7.11, 2.2, 7.17], [0.64, 4.44, 9.03], [9.51, 9.41, 3.75], [6.37, 5.55, 10.51], [8.94, 4.63, 1.09], [8.68, 2.53, 9.59], [2.42, 6.15, 6.51], [3.91, 9.78, 10.25], [3.3, 3.41, 3.52], [3.36, 4.61, 0.47], [10.55, 8.29, 8.85], [10.28, 6.23, 5.86], [2.92, 1.12, 1.37], [9.07, 3.24, 4.04], [8.34, 8.75, 6.71], [1.02, 5.35, 3.4], [7.53, 5.48, 7.4], [2.11, 1.41, 9.25], [0.33, 2.8, 0.83], [6.07, 9.94, 2.13], [7.57, 10.65, 9.63], [4.06, 7.28, 1.87], [7.52, 6.67, 3.69]], "O": [[3.67, 2.22, 7.96], [4.41, 9.2, 1.12], [2.89, 5.25, 2.51], [3.14, 8.05, 3.6], [7.38, 3.7, 10.97], [8.02, 4.8, 2.92], [11.0, 5.09, 1.6], [4.19, 7.11, 6.28], [6.46, 1.54, 9.24], [1.52, 2.48, 2.53], [3.94, 7.73, 9.5], [10.53, 4.56, 4.62], [2.97, 4.97, 8.2], [9.02, 7.67, 4.93], [3.28, 9.94, 5.81], [4.12, 2.86, 1.52], [8.64, 9.14, 8.71], [1.7, 7.72, 7.91], [9.53, 2.62, 2.04], [10.21, 8.49, 0.02], [10.17, 3.76, 10.4], [0.17, 9.93, 7.63], [8.65, 1.01, 8.02], [0.53, 5.03, 7.06], [0.7, 8.09, 2.26], [2.11, 10.63, 2.43], [7.84, 10.54, 3.16], [5.85, 7.82, 3.19], [2.28, 4.51, 5.05], [4.88, 2.66, 4.49], [8.81, 7.85, 2.37], [6.49, 0.81, 1.24], [5.12, 5.74, 1.03], [1.89, 3.47, 10.47], [1.1, 0.9, 0.07], [5.85, 0.68, 6.51], [7.42, 9.32, 0.4], [0.52, 9.72, 4.57], [9.27, 6.88, 7.52], [8.25, 6.43, 0.09], [10.38, 10.86, 2.34], [5.68, 9.84, 9.0], [3.95, 0.88, 10.65], [0.51, 6.5, 9.76], [8.86, 10.44, 5.6], [8.45, 3.73, 7.87], [1.0, 7.0, 4.84], [6.43, 6.51, 8.73], [7.24, 5.38, 5.37], [5.71, 3.97, 7.2], [10.59, 1.78, 5.14], [7.59, 2.3, 5.06], [2.29, 1.69, 4.97], [5.3, 10.59, 4.02], [0.62, 2.26, 7.95], [6.39, 8.56, 6.27], [2.49, 6.58, 0.28], [9.02, 0.77, 10.69], [3.02, 10.71, 8.52], [4.82, 4.0, 9.94], [1.74, 9.03, 10.39]], "Zn": [[4.87, 0.49, 8.21], [0.48, 6.77, 0.74], [6.17, 3.86, 5.01], [2.04, 9.62, 7.2], [7.09, 0.25, 4.86]]}}, "density": {"method": "The volume that VASP's r²SCAN+rVV10 gave after the learned potential's quench.", "known_error": "It was 4% from the measured density (root mean square) in 45 oxide glasses and dense films.", "g_per_cm3": 6.5}, "thermal_conductivity": {"method": "Calculated by the harmonic theory of Allen and Feldman, in r²SCAN+rVV10 without spin, by our plane-wave PAW DFT code. That relaxed the cell's atoms again at its volume, to 0.003 eV/Å, and found its force constants by perturbation theory, at 500 eV and Γ. They were interpolated to 4×4×4 wavevectors, with the long-ranged forces of the Born charges. A mode's diffusivity sums its couplings to the others by the heat flux, and we gave that sum's delta function a Gaussian's standard deviation of 0.98 meV, which is four spacings of the lower half of the modes. The modes have Bose–Einstein statistics, and the structure is frozen at every temperature. Anharmonicity, the long free paths of sound waves, any electrons' heat and a film's interfaces are left out.", "known_error": "It usually reads low, and it failed its check on films. For about 55 bulk oxide glasses at room temperature, it gave a median 0.8 of the measured value, and 0.65 to 1.1 for eight in ten. About a quarter of those were measured as diffusivities, which we multiplied by our own heat capacities. For 19 oxide and nitride films the median was 0.8 too, but that range was 0.5 to 1.6, and it predicted the changes between one laboratory's films no better than assuming none. In–Zn and In–Ga–Zn oxides read 0.45 to 0.75, and no oxide of Hf or Zr could be checked. Other temperatures are nearly unchecked, and the cold values can be much lower still, as Si₃N₄'s was at 100 K.", "at_300_k_w_per_m_k": 0.734, "along_x_y_and_z_at_300_k_w_per_m_k": [0.716, 0.736, 0.751], "by_temperature_w_per_m_k": {"100 K": 0.425, "150 K": 0.553, "200 K": 0.638, "250 K": 0.695, "300 K": 0.734, "400 K": 0.78, "500 K": 0.805, "600 K": 0.82}}, "dielectric_response": {"method": "Perturbation theory in r²SCAN+rVV10 by our DFT code, on a shifted 2×2×2 mesh, with the ions' part from the harmonic modes at Γ. One soft mode can dominate that part in a cell.", "known_error": "These weren't themselves checked against measurements. In 356 oxide cells both constants were a median 2% above those of a method in VASP, whose static constant erred by about 25% against measured oxides. That one was 1.6 to 1.8 times too high for five of nine films with much La or Zr, and only 0.4 to 0.6 of the four highest measured constants, those of Nb₂O₅, SrTa₂O₆, LaLuO₃ and a bismuth borate.", "electronic_dielectric_constant": 4.3, "static_dielectric_constant": 14.4, "mean_born_charges_e": {"Ge": 3.47, "In": 3.24, "O": -2.11, "Zn": 2.16}}, "notes_on_the_results": {"remarks": ["1 of the 6 melts showed Bragg peaks at first, and ended amorphous only when cooled again, faster."]}, "run_times": ["r²SCAN+rVV10 relaxation, perturbation theory with a field and Allen–Feldman sums in our DFT code (102 atoms): 786 s on 16 vCPUs (AMD EPYC)."]}